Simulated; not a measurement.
{"formula": "Sr3YAl8", "space_group": "R3m", "property": "relaxed structure and formation energy", "method": {"name": "r²SCAN", "program": "dft", "known_error": "On alloys and other crystals with few anions or none in our tests, it missed measured formation enthalpies by 0.05 eV per atom and volumes by 1.5% on average. Its competing phases and elements may have used any of our builds. Put on one zero, their energies agreed within 0.13 meV per atom in nine of ten, but about one magnetic run in fifty ended in another state."}, "notes": ["A learned potential took the relaxation's first steps, and DFT finished it. No distortion of lower symmetry was looked for, except any that an order of spins or orbitals brings, so the crystal may be unstable against one.", "The hull is built from a list of measured and predicted phases of these elements, in the same method. Most of those were relaxed by a learned potential and then loosely by DFT, which in a few left the potential's cell as it was.", "In our tests the cohesive energies of 22 transition metals missed by 0.4 eV per atom on average, and a compound carries its elements' errors in proportion.", "The states at the Fermi level are averaged over about 0.1 eV.", "A label such as Sr1 counts that element's sites, in the structure's order.", "The formation energy is relative to fcc Sr (ferromagnetic in r²SCAN, unlike the real metal; the moments lower that metal by about 8 meV per Sr atom), hcp Y (ferromagnetic in r²SCAN, unlike the real metal; the moments lower that metal by about 40 meV per Y atom) and fcc Al.", "Our list of phases has no other structure of this formula, so none was compared."], "values": {"formation_energy_eV_per_atom": -0.333, "energy_above_hull_meV_per_atom": 37, "cohesive_energy_eV_per_atom": 3.52, "band_gap_eV": 0.0, "states_at_fermi_level_per_eV_per_atom": 0.41, "unenhanced_sommerfeld_coefficient_mJ_per_K2_per_mol_of_atoms": 0.96, "density_g_per_cm3": 3.49, "volume_Å3_per_atom": 22.54, "magnetic_order": "none", "dimensions_of_bonding": 3, "is_polar": true, "nearest_neighbours_Å": {"Al–Al": 2.83, "Y–Al": 3.31, "Sr–Al": 3.33}, "neighbours": {"Sr1": "12 Al (3 at 3.33, 6 at 3.34 and 3 at 3.38 Å), 1 Sr at 3.51 Å and 3 Y at 3.54 Å", "Sr2": "12 Al (3 at 3.38, 6 at 3.41 and 3 at 3.43 Å) and 4 Sr (1 at 3.51 and 3 at 3.53 Å)", "Sr3": "12 Al (3 at 3.38, 6 at 3.42 and 3 at 3.43 Å), 3 Sr at 3.53 Å and 1 Y at 3.53 Å", "Y": "12 Al (3 at 3.31, 6 at 3.34 and 3 at 3.38 Å) and 4 Sr (1 at 3.53 and 3 at 3.54 Å)", "Al1": "6 Al (3 at 2.83 and 3 at 2.84 Å), 3 Y at 3.38 Å and 3 Sr at 3.38 Å [icosahedron]", "Al2": "6 Al (3 at 2.92 and 3 at 2.93 Å) and 6 Sr at 3.38 Å [icosahedron]", "Al3": "6 Al at 2.83 to 2.93 Å, 4 Sr (1 at 3.33, 2 at 3.42 and 1 at 3.43 Å) and 2 Y at 3.34 Å [icosahedron]", "Al4": "6 Al at 2.84 to 2.92 Å, 1 Y at 3.31 Å and 5 Sr (2 at 3.34, 2 at 3.41 and 1 at 3.43 Å) [icosahedron]"}, "lowest_mixture_of_other_formulas": [{"formula": "SrAl2", "space_group": "Imma", "share_of_atoms": 0.75, "formation_energy_eV_per_atom": -0.3, "structure_is_from": "the Materials Project"}, {"formula": "YAl2", "space_group": "Fd-3m", "share_of_atoms": 0.25, "formation_energy_eV_per_atom": -0.581, "structure_is_from": "the Materials Project"}], "energy_above_that_mixture_meV_per_atom": 37}, "structure": {"cell": {"a": 5.768, "c": 28.16}, "sites": [["Sr", "3a", 0, 0, 0], ["Sr", "3a", 0, 0, 0.1245], ["Sr", "3a", 0, 0, 0.499], ["Y", "3a", 0, 0, 0.6243], ["Al", "3a", 0, 0, 0.3118], ["Al", "3a", 0, 0, 0.8117], ["Al", "9b", 0.166, 0.834, 0.8975], ["Al", "9b", 0.1683, 0.8317, 0.393]], "relaxed_in": "r²SCAN", "before_relaxation": {"source": "a calculated one, made by putting other elements into a structure from the Materials Project or the Crystallography Open Database and relaxing it with the learned potential PET-OMat", "space_group": "R3m", "cell": {"a": 5.792, "c": 28.157}, "sites": [["Sr", "3a", 0, 0, 0], ["Sr", "3a", 0, 0, 0.1242], ["Sr", "3a", 0, 0, 0.4987], ["Y", "3a", 0, 0, 0.6247], ["Al", "3a", 0, 0, 0.3118], ["Al", "3a", 0, 0, 0.8117], ["Al", "9b", 0.1657, 0.8343, 0.8975], ["Al", "9b", 0.1684, 0.8316, 0.3926]]}}, "notes_on_the_results": {"notes": ["No moments survive from a start with parallel spins."]}, "run_times": {"relaxation_and_ground_state": ["The learned potential PET-MAD, first guess at the structure, which DFT may not use (12 atoms): 10 s on 4 vCPUs (AMD EPYC).", "r²SCAN single point, 4 runs (12 atoms): from 8 s (108 k-points, light settings) to 20 s (392 k-points) on 4 vCPUs (AMD EPYC), summing to 55 s.", "r²SCAN relaxation (12 atoms, 196 k-points, 4 steps): 10 s on 16 vCPUs (AMD EPYC).", "r²SCAN single point with band energies (12 atoms, 196 k-points, bands at 98 k-points): 11 s on 16 vCPUs (AMD EPYC).", "Together these used 9.9 vCPU-minutes."]}}